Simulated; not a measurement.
{"material": "Si₀.₇₈₁₂₅Ge₀.₂₁₈₇₅/Si₀.₈₇₅Sn₀.₁₂₅ on Si₀.₇₅Ge₀.₂₅(001)", "family": "junctions of silicon, germanium and tin", "design": {"substrate": "Si0.75Ge0.25", "face": "001", "first": "Si0.78125Ge0.21875", "second": "Si0.875Sn0.125"}, "junction": "Si₀.₇₈₁₂₅Ge₀.₂₁₈₇₅/Si₀.₈₇₅Sn₀.₁₂₅ on Si₀.₇₅Ge₀.₂₅(001)", "substrate": "Si0.75Ge0.25", "face": "001", "method": "VASP. Each layer is strained to the substrate's lattice and relaxed in r²SCAN+rVV10. Its band edges are HSE06's, plus the shift that spin–orbit coupling gives the valence edge in r²SCAN. A superlattice of the two, relaxed in r²SCAN, lines them up. An alloy's conduction edge is the centre of its lowest unfolded valley. Its valence edge comes from the centre of its cell's three top levels, split again by the standard three-band formula, with its parents' calculated splitting under this strain and the cell's own strength of spin–orbit coupling.", "check_against_measurements": {"summary": "Against 19 measured junctions on (001), the barrier for holes missed by 0.10 eV on average, which passed narrowly. Most were measured by only one laboratory each, 17 have pure silicon as one side, and only three differ in tin, by up to 10%. The four barriers for electrons all join silicon to alloys with at most 35% germanium, so those in germanium-rich or tin alloys are unchecked, as are junctions of germanium with its tin alloys, the (110) face and the gaps.", "properties": {"barrier for holes": {"bar": "met", "least_change_taken_as_resolved": "0.2 eV"}, "barrier for electrons": {"bar": "missed, with only four measured junctions against the six needed, though those were 0.05 eV off on average", "least_change_taken_as_resolved": "0.2 eV"}}}, "limits": "The atoms are at rest and the interfaces abrupt. Each layer is taken as coherent and uniform, whether or not it could be grown so. This method's gaps are mostly too small, by up to about 0.3 eV in cubic III–V compounds, 0.5 in cubic II–VI ones and 0.9 in ZnO, so it can close a narrow gap that is really open. Against the centre of the top levels in cells of 256 atoms, in r²SCAN without spin–orbit coupling, an alloy's valence edge was mostly within 0.04 eV, but up to 0.12 too low in alloys of very unlike anions, whose highest, partly localised level lay up to 0.18 above it. The small cell also mixes the valleys, so the conduction edge can lie 0.3 eV above the cell's lowest level, and is then uncertain by about 0.1.", "definition": "A barrier is the step in energy that a carrier meets in passing from the first layer into the second, as the mean of the superlattice's two interfaces. For electrons it is the second layer's conduction edge less the first's, and for holes the first layer's valence edge less the second's.", "barriers_eV": {"HSE06": {"electrons": -0.057, "holes": -0.21}, "HSE06 with spin–orbit coupling": {"electrons": -0.057, "holes": -0.245}}, "alignment_as_calculated": "of type I, with both carriers in the second layer, though its smaller barrier is near enough to zero for the method's error to change the type", "first_layer": {"material": "Si0.78125Ge0.21875", "cell": "one special quasirandom structure of 32 atoms", "unstrained_a_by_Vegards_law_A": 5.48, "mean_strain_in_plane_percent": 0.11, "strain_along_growth_axis_percent": -0.28, "mean_tensile_stress_in_plane_GPa": 0.4, "mean_bond_lengths_A": {"Ge–Ge": 2.433, "Si–Ge": 2.391, "Si–Si": 2.358}, "band_gap_eV": {"HSE06": 1.054, "HSE06 with spin–orbit coupling": 1.023}, "HSE06_valleys_above_conduction_edge_eV": {"Δ": [0.04, 0.05, 0.0], "X": [0.14, 0.15, 0.09], "L": [0.82, 0.82, 0.82, 0.83], "Γ": [2.09]}, "splitting_of_top_two_valence_bands_from_its_parents_under_this_strain_eV": 0.01, "small_cells_own_highest_level_above_the_valence_edge_eV": 0.001, "structure_before_relaxing": {"cell_A": [[7.758, 0.0, 0.0], [0.0, 7.758, 0.0], [0.0, 0.0, 10.949]], "symbols": ["Si", "Si", "Si", "Si", "Si", "Si", "Si", "Si", "Si", "Si", "Ge", "Si", "Si", "Si", "Ge", "Si", "Si", "Si", "Si", "Si", "Si", "Si", "Si", "Ge", "Ge", "Si", "Si", "Si", "Ge", "Ge", "Ge", "Si"], "positions_A": [[0.0, 0.0, 0.684], [1.94, 0.0, 2.053], [1.94, 1.94, 3.421], [0.0, 1.94, 4.79], [0.0, 0.0, 6.159], [1.94, 0.0, 7.527], [1.94, 1.94, 8.896], [0.0, 1.94, 10.264], [0.0, 3.879, 0.684], [1.94, 3.879, 2.053], [1.94, 5.819, 3.421], [0.0, 5.819, 4.79], [0.0, 3.879, 6.159], [1.94, 3.879, 7.527], [1.94, 5.819, 8.896], [0.0, 5.819, 10.264], [3.879, 0.0, 0.684], [5.819, 0.0, 2.053], [5.819, 1.94, 3.421], [3.879, 1.94, 4.79], [3.879, 0.0, 6.159], [5.819, 0.0, 7.527], [5.819, 1.94, 8.896], [3.879, 1.94, 10.264], [3.879, 3.879, 0.684], [5.819, 3.879, 2.053], [5.819, 5.819, 3.421], [3.879, 5.819, 4.79], [3.879, 3.879, 6.159], [5.819, 3.879, 7.527], [5.819, 5.819, 8.896], [3.879, 5.819, 10.264]]}, "structure_after_relaxing": {"cell_A": [[7.758, 0.0, 0.0], [0.0, 7.758, 0.0], [0.0, 0.0, 10.929]], "symbols": ["Si", "Si", "Si", "Si", "Si", "Si", "Si", "Si", "Si", "Si", "Ge", "Si", "Si", "Si", "Ge", "Si", "Si", "Si", "Si", "Si", "Si", "Si", "Si", "Ge", "Ge", "Si", "Si", "Si", "Ge", "Ge", "Ge", "Si"], "positions_A": [[0.001, 0.009, 0.693], [1.932, 0.023, 2.035], [1.933, 1.929, 3.409], [0.003, 1.932, 4.771], [-0.003, 0.007, 6.137], [1.932, 0.02, 7.483], [1.907, 1.932, 8.857], [-0.0, 1.931, 10.25], [-0.004, 3.869, 0.689], [1.913, 3.855, 2.059], [1.93, 5.829, 3.416], [-0.02, 5.827, 4.801], [0.021, 3.874, 6.118], [1.912, 3.859, 7.508], [1.932, 5.826, 8.881], [0.004, 5.826, 10.297], [3.878, -0.013, 0.712], [5.826, -0.0, 2.055], [5.826, 1.932, 3.415], [3.877, 1.913, 4.746], [3.882, 0.012, 6.141], [5.827, 0.025, 7.489], [5.85, 1.909, 8.879], [3.878, 1.909, 10.222], [3.883, 3.892, 0.709], [5.846, 3.878, 2.08], [5.83, 5.825, 3.422], [3.9, 5.846, 4.777], [3.858, 3.87, 6.122], [5.848, 3.856, 7.516], [5.825, 5.854, 8.905], [3.874, 5.845, 10.273]]}}, "second_layer": {"material": "Si0.875Sn0.125", "cell": "one special quasirandom structure of 32 atoms", "unstrained_a_by_Vegards_law_A": 5.569, "mean_strain_in_plane_percent": -1.49, "strain_along_growth_axis_percent": 1.04, "mean_tensile_stress_in_plane_GPa": -2.4, "mean_bond_lengths_A": {"Si–Si": 2.358, "Si–Sn": 2.522, "Sn–Sn": 2.681}, "band_gap_eV": {"HSE06": 0.787, "HSE06 with spin–orbit coupling": 0.721}, "HSE06_valleys_above_conduction_edge_eV": {"Δ": [0.0, 0.0, 0.15], "X": [0.04, 0.08, 0.18], "L": [0.91, 0.89, 0.9, 0.89], "Γ": [1.84]}, "splitting_of_top_two_valence_bands_from_its_parents_under_this_strain_eV": 0.086, "small_cells_own_highest_level_above_the_valence_edge_eV": 0.069, "structure_before_relaxing": {"cell_A": [[7.758, 0.0, 0.0], [0.0, 7.758, 0.0], [0.0, 0.0, 11.296]], "symbols": ["Si", "Si", "Si", "Si", "Si", "Si", "Si", "Si", "Si", "Si", "Si", "Si", "Si", "Si", "Si", "Si", "Si", "Si", "Si", "Sn", "Si", "Sn", "Si", "Sn", "Si", "Si", "Si", "Si", "Si", "Si", "Sn", "Si"], "positions_A": [[0.0, 0.0, 0.706], [1.94, 0.0, 2.118], [1.94, 1.94, 3.53], [0.0, 1.94, 4.942], [0.0, 0.0, 6.354], [1.94, 0.0, 7.766], [1.94, 1.94, 9.178], [0.0, 1.94, 10.59], [0.0, 3.879, 0.706], [1.94, 3.879, 2.118], [1.94, 5.819, 3.53], [0.0, 5.819, 4.942], [0.0, 3.879, 6.354], [1.94, 3.879, 7.766], [1.94, 5.819, 9.178], [0.0, 5.819, 10.59], [3.879, 0.0, 0.706], [5.819, 0.0, 2.118], [5.819, 1.94, 3.53], [3.879, 1.94, 4.942], [3.879, 0.0, 6.354], [5.819, 0.0, 7.766], [5.819, 1.94, 9.178], [3.879, 1.94, 10.59], [3.879, 3.879, 0.706], [5.819, 3.879, 2.118], [5.819, 5.819, 3.53], [3.879, 5.819, 4.942], [3.879, 3.879, 6.354], [5.819, 3.879, 7.766], [5.819, 5.819, 9.178], [3.879, 5.819, 10.59]]}, "structure_after_relaxing": {"cell_A": [[7.758, 0.0, 0.0], [0.0, 7.758, 0.0], [0.0, 0.0, 11.253]], "symbols": ["Si", "Si", "Si", "Si", "Si", "Si", "Si", "Si", "Si", "Si", "Si", "Si", "Si", "Si", "Si", "Si", "Si", "Si", "Si", "Sn", "Si", "Sn", "Si", "Sn", "Si", "Si", "Si", "Si", "Si", "Si", "Sn", "Si"], "positions_A": [[0.022, 0.006, 0.704], [1.902, -0.017, 2.14], [1.825, 1.954, 3.397], [0.038, 1.957, 4.865], [0.133, -0.009, 6.168], [1.886, -0.043, 7.732], [1.83, 1.936, 9.035], [0.032, 1.965, 10.56], [0.041, 3.886, 0.724], [1.903, 3.892, 2.136], [1.92, 5.793, 3.515], [0.022, 5.797, 4.887], [0.028, 3.887, 6.273], [1.905, 3.914, 7.741], [1.909, 5.815, 9.179], [0.132, 5.813, 10.679], [3.859, -0.082, 0.836], [5.859, -0.039, 2.112], [5.935, 1.937, 3.42], [3.848, 1.952, 4.875], [3.73, -0.116, 6.305], [5.852, 0.064, 7.631], [5.946, 2.065, 9.127], [3.866, 1.958, 10.562], [3.845, 3.967, 0.857], [5.86, 3.914, 2.113], [5.84, 5.816, 3.544], [3.857, 5.785, 4.901], [3.865, 3.969, 6.409], [5.865, 3.833, 7.639], [5.818, 5.72, 9.295], [3.728, 5.809, 10.697]]}}, "superlattice_before_relaxing": {"cell_A": [[7.758, 0.0, 0.0], [0.0, 7.758, 0.0], [0.0, 0.0, 33.274]], "symbols": ["Si", "Si", "Si", "Si", "Si", "Si", "Si", "Si", "Si", "Si", "Ge", "Si", "Si", "Si", "Ge", "Si", "Si", "Si", "Si", "Si", "Si", "Si", "Si", "Ge", "Ge", "Si", "Si", "Si", "Ge", "Ge", "Ge", "Si", "Si", "Si", "Si", "Si", "Si", "Si", "Ge", "Si", "Si", "Si", "Si", "Si", "Ge", "Si", "Si", "Si", "Si", "Si", "Si", "Si", "Si", "Si", "Si", "Si", "Si", "Si", "Si", "Si", "Si", "Si", "Si", "Si", "Si", "Si", "Si", "Sn", "Si", "Sn", "Si", "Sn", "Si", "Si", "Si", "Si", "Si", "Si", "Sn", "Si", "Si", "Si", "Si", "Si", "Si", "Si", "Si", "Si", "Si", "Si", "Si", "Sn", "Si", "Si", "Si", "Si"], "positions_A": [[0.001, 0.009, 0.693], [1.932, 0.023, 2.035], [1.933, 1.929, 3.409], [0.003, 1.932, 4.771], [7.756, 0.007, 6.137], [1.932, 0.02, 7.483], [1.907, 1.932, 8.857], [7.758, 1.931, 10.25], [7.755, 3.869, 0.689], [1.913, 3.855, 2.059], [1.93, 5.829, 3.416], [7.739, 5.827, 4.801], [0.021, 3.874, 6.118], [1.912, 3.859, 7.508], [1.932, 5.826, 8.881], [0.004, 5.826, 10.297], [3.878, 7.745, 0.712], [5.826, 7.758, 2.055], [5.826, 1.932, 3.415], [3.877, 1.913, 4.746], [3.882, 0.012, 6.141], [5.827, 0.025, 7.489], [5.85, 1.909, 8.879], [3.878, 1.909, 10.222], [3.883, 3.892, 0.709], [5.846, 3.878, 2.08], [5.83, 5.825, 3.422], [3.9, 5.846, 4.777], [3.858, 3.87, 6.122], [5.848, 3.856, 7.516], [5.825, 5.854, 8.905], [3.874, 5.845, 10.273], [0.001, 0.009, 11.623], [1.932, 0.023, 12.964], [1.933, 1.929, 14.339], [0.003, 1.932, 15.7], [7.755, 3.869, 11.619], [1.913, 3.855, 12.989], [1.93, 5.829, 14.345], [7.739, 5.827, 15.731], [3.878, 7.745, 11.642], [5.826, 7.758, 12.984], [5.826, 1.932, 14.344], [3.877, 1.913, 15.675], [3.883, 3.892, 11.638], [5.846, 3.878, 13.009], [5.83, 5.825, 14.351], [3.9, 5.846, 15.706], [0.022, 0.006, 17.098], [1.902, 7.741, 18.534], [1.825, 1.954, 19.791], [0.038, 1.957, 21.259], [0.133, 7.75, 22.562], [1.886, 7.715, 24.126], [1.83, 1.936, 25.429], [0.032, 1.965, 26.954], [0.041, 3.886, 17.118], [1.903, 3.892, 18.53], [1.92, 5.793, 19.909], [0.022, 5.797, 21.281], [0.028, 3.887, 22.667], [1.905, 3.914, 24.135], [1.909, 5.815, 25.573], [0.132, 5.813, 27.073], [3.859, 7.677, 17.23], [5.859, 7.72, 18.506], [5.935, 1.937, 19.814], [3.848, 1.952, 21.269], [3.73, 7.642, 22.699], [5.852, 0.064, 24.025], [5.946, 2.065, 25.521], [3.866, 1.958, 26.956], [3.845, 3.967, 17.251], [5.86, 3.914, 18.507], [5.84, 5.816, 19.938], [3.857, 5.785, 21.295], [3.865, 3.969, 22.803], [5.865, 3.833, 24.033], [5.818, 5.72, 25.689], [3.728, 5.809, 27.091], [0.022, 0.006, 28.351], [1.902, 7.741, 29.788], [1.825, 1.954, 31.044], [0.038, 1.957, 32.512], [0.041, 3.886, 28.372], [1.903, 3.892, 29.783], [1.92, 5.793, 31.163], [0.022, 5.797, 32.534], [3.859, 7.677, 28.483], [5.859, 7.72, 29.76], [5.935, 1.937, 31.067], [3.848, 1.952, 32.522], [3.845, 3.967, 28.504], [5.86, 3.914, 29.76], [5.84, 5.816, 31.192], [3.857, 5.785, 32.549]]}, "superlattice_after_relaxing": {"cell_A": [[7.758, 0.0, 0.0], [0.0, 7.758, 0.0], [0.0, 0.0, 33.274]], "symbols": ["Si", "Si", "Si", "Si", "Si", "Si", "Si", "Si", "Si", "Si", "Ge", "Si", "Si", "Si", "Ge", "Si", "Si", "Si", "Si", "Si", "Si", "Si", "Si", "Ge", "Ge", "Si", "Si", "Si", "Ge", "Ge", "Ge", "Si", "Si", "Si", "Si", "Si", "Si", "Si", "Ge", "Si", "Si", "Si", "Si", "Si", "Ge", "Si", "Si", "Si", "Si", "Si", "Si", "Si", "Si", "Si", "Si", "Si", "Si", "Si", "Si", "Si", "Si", "Si", "Si", "Si", "Si", "Si", "Si", "Sn", "Si", "Sn", "Si", "Sn", "Si", "Si", "Si", "Si", "Si", "Si", "Sn", "Si", "Si", "Si", "Si", "Si", "Si", "Si", "Si", "Si", "Si", "Si", "Si", "Sn", "Si", "Si", "Si", "Si"], "positions_A": [[-0.022, 0.009, 0.639], [1.913, 0.003, 2.004], [1.934, 1.926, 3.376], [0.005, 1.931, 4.757], [7.757, 0.018, 6.155], [1.934, 0.024, 7.502], [1.908, 1.929, 8.884], [7.761, 1.925, 10.284], [7.742, 3.877, 0.647], [1.897, 3.875, 2.041], [1.899, 5.831, 3.426], [7.74, 5.826, 4.845], [0.023, 3.86, 6.136], [1.913, 3.853, 7.528], [1.931, 5.825, 8.905], [0.007, 5.825, 10.335], [3.896, 7.642, 0.74], [5.843, 7.732, 2.062], [5.822, 1.934, 3.396], [3.872, 1.911, 4.735], [3.88, 0.013, 6.146], [5.824, 0.028, 7.506], [5.848, 1.904, 8.909], [3.875, 1.906, 10.252], [3.89, 3.999, 0.733], [5.859, 3.904, 2.081], [5.853, 5.824, 3.454], [3.893, 5.847, 4.775], [3.853, 3.866, 6.126], [5.846, 3.849, 7.535], [5.826, 5.854, 8.931], [3.871, 5.843, 10.307], [0.007, 0.009, 11.674], [1.941, 0.025, 13.03], [1.936, 1.932, 14.42], [-0.008, 1.924, 15.778], [7.757, 3.863, 11.659], [1.914, 3.845, 13.039], [1.943, 5.816, 14.402], [7.72, 5.823, 15.741], [3.872, 7.747, 11.679], [5.818, 7.761, 13.021], [5.825, 1.925, 14.401], [3.891, 1.931, 15.767], [3.881, 3.884, 11.677], [5.846, 3.867, 13.049], [5.817, 5.823, 14.373], [3.919, 5.817, 15.778], [-0.01, -0.037, 17.119], [1.929, 7.719, 18.468], [1.827, 1.964, 19.699], [0.066, 1.959, 21.222], [0.147, 7.741, 22.517], [1.886, 7.713, 24.103], [1.83, 1.939, 25.404], [0.038, 1.976, 26.935], [-0.023, 3.904, 17.088], [1.925, 3.906, 18.406], [1.955, 5.777, 19.847], [0.033, 5.791, 21.213], [0.039, 3.892, 22.629], [1.905, 3.918, 24.112], [1.912, 5.816, 25.553], [0.143, 5.811, 27.059], [3.896, 7.755, 17.141], [5.838, 7.738, 18.511], [5.939, 1.934, 19.827], [3.824, 1.957, 21.233], [3.725, 7.647, 22.672], [5.86, 0.066, 23.993], [5.95, 2.07, 25.501], [3.862, 1.967, 26.942], [3.907, 3.872, 17.123], [5.84, 3.886, 18.505], [5.812, 5.81, 19.908], [3.854, 5.779, 21.282], [3.863, 3.964, 22.783], [5.872, 3.835, 24.004], [5.818, 5.72, 25.676], [3.719, 5.809, 27.083], [0.028, 0.014, 28.323], [1.888, 7.761, 29.785], [1.816, 1.933, 31.116], [-0.035, 1.942, 32.532], [0.059, 3.89, 28.374], [1.895, 3.893, 29.845], [1.902, 5.841, 31.194], [-0.011, 5.825, 32.573], [3.849, 7.682, 28.472], [5.866, 7.724, 29.72], [5.937, 1.945, 31.008], [3.909, 1.915, 32.519], [3.822, 3.971, 28.512], [5.86, 3.929, 29.729], [5.853, 5.829, 31.16], [3.886, 5.852, 32.513]]}, "run_times": ["r²SCAN+rVV10 relaxation of a strained layer in VASP, 2 runs (32 atoms): 871 to 1,434 s each on 16 vCPUs (AMD EPYC, Intel Xeon).", "r²SCAN and HSE06 levels of a strained layer in VASP, 2 runs (32 atoms): 588 to 1,171 s each on 16 vCPUs (AMD EPYC).", "r²SCAN levels of a strained layer, without and with spin–orbit coupling, in VASP, 2 runs (32 atoms): 381 to 585 s each on 16 vCPUs (AMD EPYC).", "r²SCAN relaxation of the superlattice in VASP (96 atoms): 635 s on 60 vCPUs (AMD EPYC)."]}